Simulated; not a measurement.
{"formula": "NaTl3Sb2Te6", "space_group": "C2/m", "property": "Mössbauer parameters", "of": {"nucleus": "121Sb"}, "method": {"name": "r²SCAN+rVV10", "program": "dft", "known_error": "In our tests its isomer shifts missed 16 measured ones by 0.5 mm/s on average, and its quadrupole couplings missed 83 measured ones of various elements, three of them Sb's, by 10% in the median."}, "notes": ["The parameters are for atoms at rest. Velocities are for the γ ray of 37.13 keV. The coupling is eQVzz, for the ground level's tabulated quadrupole moment Q of −543 mb (Stone, IAEA, INDC(NDS)-0833, 2021).", "The isomer shift is against InSb, from the density at the nucleus by a straight line that is fitted to the measured shifts of 16 sites. In our tests that line put InSb itself at +0.47 mm/s, and not at zero. How well it ranks similar crystals hasn't been tested.", "Spin–orbit coupling is left out, which can move the gradients at and beside Tl, Sb and Te. In our tests it moved some heavy elements' by next to nothing, and Bi's in Bi₂Se₃ by over half.", "Where the asymmetry is near 1, the signs and Vzz's axis say little."], "structure": {"cell": {"a": 7.703, "b": 13.396, "c": 7.854, "beta": 109.59}, "sites": [["Na", "2a", 0, 0, 0], ["Tl", "2d", 0, 0.5, 0.5], ["Tl", "4h", 0, 0.1596, 0.5], ["Sb", "4g", 0, 0.3309, 0], ["Te", "4i", 0.2666, 0, 0.7742], ["Te", "8j", 0.2465, 0.3281, 0.763]], "relaxed_in": "r²SCAN+rVV10", "starting_structure": "a calculated one from the Alexandria database"}, "values": {"sites": {"Sb": {"isomer_shift_mm_per_s": -5.65, "quadrupole_coupling_mm_per_s": -0.65, "Vzz_1e21_V_per_m2": 1.48, "asymmetry": 0.87, "Vzz_axis": "towards a neighbouring Te"}}}, "ground_state": {"method": "r²SCAN+rVV10", "program": "dft", "energy_above_hull_meV_per_atom": 38, "magnetic_order": "none"}, "notes_on_the_results": {"notes": ["By Löwdin's projections, Sb's valence shell holds 1.89 s and 2.73 p electrons, of which the p orbital along the axis of Vzz holds 0.90 electrons, and the two across it 0.91 each on average. These counts move charge from anions to cations, so they compare only between sites with like neighbours, and to about 0.03 electron. In our tests an imbalance of under 0.2 electron followed the gradient poorly. In a few test crystals an s electron was worth about −19 mm/s of shift, and a p electron +1."]}, "run_times": {"this_property": ["r²SCAN+rVV10 single point with electric field gradients, 2 runs (12 atoms): 25 s (294 k-points) and 48 s (525 k-points) on 16 vCPUs (Intel Xeon).", "r²SCAN+rVV10 single point (12 atoms, 294 k-points): 18 s on 16 vCPUs (AMD EPYC).", "Together these used 24 vCPU-minutes."]}}